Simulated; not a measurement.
{"title": "2 N (adatoms) → N₂(g), at two adatoms in neighbouring hollows (bare N and bare N) on GaN(0001) with N adatoms, strained by +3.0% in its plane", "sort": "desorption of a group V dimer", "process": "epitaxy on GaN from the vapour, or its doping, pretreatment or contamination", "equation": "2 N (adatoms) → N₂(g)", "surface": "GaN(0001) with N adatoms, strained by +3.0% in its plane: the face that ends in Ga, with one adatom to four top atoms. One is moved from the 2×2 pattern to the hollow beside another, at a cost that isn't counted. It is clean. The site is two adatoms in neighbouring hollows (N and N), which are bare.", "series": [{"series": "desorption of a group V dimer, as the strain changes (reaction: 2 N (adatoms) → N₂(g); crystal: GaN; face: (0001) with N adatoms; cover of the other sites: none; at two adatoms in neighbouring hollows (bare N and bare N))", "what_changes": "the strain", "here": "strained by +3.0% in its plane"}], "method": {"slab": "The slab has 8 atomic layers, and was built, before its strain, at the bulk's r²SCAN+rVV10 lattice constants. Its lowest two layers are held, as is the underside's ending of H on three dangling bonds in four and BF₃ on the fourth. The top's reconstruction and cover were chosen, and weren't tested against others. For this record DFT relaxed all but the 45 held atoms of the slab's 120 (Ga₄₈B₃N₅₁H₉F₉), in a periodic cell of 11.34 by 11.34 Å at 120° (1.11 nm²) that is 27.5 Å high.", "dft": "Plane-wave PAW DFT in our DFT code, with a cutoff of 570 eV (around which the plane waves fade out), a 2×2 mesh of k-points shifted from Γ by 0.5 and 0.5 of a step, Gaussian smearing of 0.02 eV and a dipole correction. Each gas is one molecule in a box, at the same cutoff. Structures were converged on r²SCAN+rVV10's own forces, to 0.03 eV/Å unless a doubt says otherwise, by our optimiser, in which a learned potential only chooses the next point. Each energy is then a single point with a search for lower electronic states, magnetic ones included. The values in HSE06-D3(BJ), rev-vdW-DF2 and RPBE are such single points on r²SCAN+rVV10's structures, and not those methods' own minima or saddles. RPBE has no dispersion term, so can put a state that dispersion binds, as it does a large adsorbed molecule, far too high.", "search": "Paths were searched with the potential PET-MAD (PET-MAD-S 1.6, learned from r²SCAN without spin), with D3(BJ) added. From 1 choice of reacting atoms it relaxed 95 poses with the bonds half made, tried to climb from 1 of them to saddles, and drove the bonds from 10 other starts, and found 5 paths, repeats included. 4 of the lowest paths were then tried in DFT. The record gives one that runs downhill from the gas if there is one, and otherwise the lowest, preferring those without side reactions. Each saddle has a negative curvature in DFT, and was followed down on both sides. A lower path, or another reaction altogether, may exist.", "zero_point_terms": "They are harmonic, from the vibrations of 16 atoms at and around the reacting bonds, with all the others held. Each is for r²SCAN+rVV10's own states, and needn't suit a method whose value is between others."}, "known_errors": ["This sort of step hasn't been checked against measurements. Where 17 of our saddles' energies from the gas were set against experiments, mostly for small molecules on silicon and metals, r²SCAN+rVV10 was off by 0.38 eV on average (70% of their mean size), and too low in 16. On the same structures the error was 0.30 eV (55%) in rev-vdW-DF2, 0.28 eV (51%) in RPBE.", "In 94 random steps of this kind, a second search with two to four times the tries found a path more than 0.1 eV lower, or one with no barrier, in 6, where barriers averaged 1.0 eV. Six slower ones hadn't ended, and neither search can find a mechanism that wasn't among its routes.", "On our structures, mostly of non-metals, VASP's single points repeated 133 of r²SCAN+rVV10's barriers to 0.008 eV on average (1% of their mean size), and 159 reaction energies to 0.012 eV (1%). A finer k-mesh moved such values by under 0.01 eV on average (under 1%), and by 0.17 eV at most.", "Energies are electronic ones, extrapolated to no smearing, with no zero-point, thermal or entropy terms and no spin–orbit coupling. They hold for this slab and coverage, and the slab's size wasn't varied for this case."], "doubts": ["Some of these results are doubtful; see the notes after them."], "reacting_bonds": {"site_and_mechanism": "the two atoms leave together", "bonds_to_form": ["N118–N120"], "bonds_to_break": ["N118–Ga6", "N118–Ga7", "N118–Ga10", "N120–Ga4", "N120–Ga6", "N120–Ga8"]}, "outcome": "One saddle was found on the path. After that the atoms had to be dragged into the product's bonding, and fell out of it when they were let go, so the path's end is no minimum.", "values": [{"quantity": "barrier", "definition": "The energy of the saddle less that of the surface before the step.", "eV": {"r²SCAN+rVV10": 2.92, "HSE06-D3(BJ)": 3.24, "rev-vdW-DF2": 2.4, "RPBE": 2.43}, "agreement": "The slab's 3 methods with dispersion span 0.84 eV, or 29% of r²SCAN+rVV10's value.", "zero_point_term_to_add_eV": {"r²SCAN+rVV10": -0.08}}, {"quantity": "reaction energy", "definition": "The energy of the products apart less that of the surface before the step. It's negative where the step releases energy. The surface after was relaxed from this path's end, and may not be in its lowest form.", "eV": {"r²SCAN+rVV10": 0.03, "HSE06-D3(BJ)": 0.0, "rev-vdW-DF2": -0.61, "RPBE": -1.05}, "agreement": "The slab's 3 methods with dispersion lie on both sides of zero, and span 0.64 eV.", "zero_point_term_to_add_eV": {"r²SCAN+rVV10": -0.1}}], "rate_constants": {"about": "log₁₀ of rates in s⁻¹ over one saddle at one site, by harmonic transition-state theory. Each takes its method's energies, and r²SCAN+rVV10's quantum vibrations of the atoms that the zero-point terms cover, with those under 50 cm⁻¹ raised to that. The spread is that of the methods with dispersion. It isn't the whole error, since tunnelling, other paths, anharmonic motion and the other atoms' entropy are left out. None is given where a barrier is too low for the theory, or from a molecule that the method binds by under 3kT. They haven't been checked against measurements, and aren't rates of growth or etching.", "tables": [{"of": "From the surface before the step over the saddle.", "rates": [{"celsius": 700, "log10_per_second": {"r²SCAN+rVV10": -1.3, "HSE06-D3(BJ)": -3.0, "rev-vdW-DF2": 1.4, "RPBE": 1.2}, "spread_in_decades": 4.4}, {"celsius": 900, "log10_per_second": {"r²SCAN+rVV10": 1.3, "HSE06-D3(BJ)": -0.1, "rev-vdW-DF2": 3.5, "RPBE": 3.4}, "spread_in_decades": 3.6}, {"celsius": 1100, "log10_per_second": {"r²SCAN+rVV10": 3.1, "HSE06-D3(BJ)": 1.9, "rev-vdW-DF2": 5.0, "RPBE": 4.9}, "spread_in_decades": 3.1}]}]}, "notes": ["Where two minima follow each other on the path, the saddle between them wasn't located. They can differ in conformation or in bonding."], "states": {"about": "All of these are r²SCAN+rVV10's, unless a key names another method. An atom's number is its place in the cell, and a bonded neighbour is any atom within about 1.3 times the sum of the covalent radii, which at a saddle can be a mere contact. Energies count from the surface before the step, with any arriving gas far away. An imaginary wavenumber is from DFT's curvature along a direction that the optimiser's model gave, so its size is a lower limit. Stiff vibrations are the harmonic ones above 1300 cm⁻¹, of the atoms around the reacting bonds alone. Atoms' moments are Hirshfeld's. A slab's gap and edges are those of the whole thin slab at its k-points, surface states and underside included, so they aren't the material's own. Those points omit Γ, so they can overstate even the slab's gap, and serve only to compare states. Where a molecule has no bound empty level, its LUMO is a state of its box. The dipole is the whole cell's, and is positive where its positive end is on top.", "in_order": [{"state": "the surface before the step", "is": "a minimum", "energy_eV": 0.0, "lengths_Å": {"N118–N120": 3.5, "N118–Ga6": 1.9, "N118–Ga7": 1.94, "N118–Ga10": 1.99, "N120–Ga4": 1.91, "N120–Ga6": 1.9, "N120–Ga8": 1.98}, "bonded_neighbours_Å": {"Ga4": "N16 1.89, N120 1.91, N18 2.03, N14 2.37", "Ga6": "N118 1.90, N120 1.90, N20 2.04", "Ga7": "N17 1.92, N118 1.94, N22 2.01, N19 2.23", "Ga8": "N20 1.95, N21 1.98, N120 1.98, N18 2.00", "Ga10": "N20 1.94, N22 1.97, N118 1.99, N24 2.07", "N118": "Ga6 1.90, Ga7 1.94, Ga10 1.99", "N120": "Ga6 1.90, Ga4 1.91, Ga8 1.98"}, "bader_charges_e": {"Ga4": 1.59, "Ga6": 1.53, "Ga7": 1.61, "Ga8": 1.61, "Ga10": 1.59, "N118": -1.48, "N120": -1.48}, "gap_eV": {"r²SCAN+rVV10": 1.02, "HSE06-D3(BJ)": 1.85}, "band_edges_from_the_vacuum_eV": {"r²SCAN+rVV10": {"highest_filled": -5.38, "lowest_empty": -4.37}, "HSE06-D3(BJ)": {"highest_filled": -5.86, "lowest_empty": -4.0}}, "dipole_e_Å": 0.73}, {"state": "the path's start", "is": "a minimum", "energy_eV": 0.0, "lengths_Å": {"N118–N120": 3.5, "N118–Ga6": 1.9, "N118–Ga7": 1.94, "N118–Ga10": 1.99, "N120–Ga4": 1.91, "N120–Ga6": 1.9, "N120–Ga8": 1.98}}, {"state": "the saddle", "is": "a saddle", "energy_eV": 2.92, "lengths_Å": {"N118–N120": 2.15, "N118–Ga6": 1.96, "N118–Ga7": 3.28, "N118–Ga10": 1.95, "N120–Ga4": 2.05, "N120–Ga6": 2.1, "N120–Ga8": 1.94}, "angles_deg": {"Ga6–N118–N120": 61, "Ga7–N118–N120": 135, "Ga10–N118–N120": 102, "Ga4–N120–N118": 137, "Ga6–N120–N118": 55, "Ga8–N120–N118": 103}, "imaginary_wavenumber_per_cm": 289, "bonded_neighbours_Å": {"Ga4": "N120 2.05, N16 2.12, N18 2.17", "Ga6": "N118 1.96, N20 2.01, N16 2.08, N120 2.10, N17 2.23", "Ga7": "N17 1.89, N22 1.90, N19 1.93", "Ga8": "N120 1.94, N20 1.95, N21 1.98, N18 1.99", "Ga10": "N20 1.93, N118 1.95, N22 2.07, N24 2.14", "N118": "Ga10 1.95, Ga6 1.96", "N120": "Ga8 1.94, Ga4 2.05, Ga6 2.10"}, "bader_charges_e": {"Ga4": 0.97, "Ga6": 1.62, "Ga7": 1.57, "Ga8": 1.6, "Ga10": 1.54, "N118": -1.04, "N120": -1.15}, "gap_eV": {"r²SCAN+rVV10": 0.31, "HSE06-D3(BJ)": 0.33}, "dipole_e_Å": 0.53, "other_bonds_since_the_reactants": "Ga6–N16 and Ga6–N17 formed, and Ga4–N14 parted"}, {"state": "intermediate 1", "is": "a minimum", "energy_eV": -0.01, "lengths_Å": {"N118–N120": 1.15, "N118–Ga6": 2.31, "N118–Ga7": 4.73, "N118–Ga10": 3.39, "N120–Ga4": 3.24, "N120–Ga6": 2.97, "N120–Ga8": 2.21}, "other_bonds_since_the_reactants": "Ga6–N16 and Ga6–N17 formed"}, {"state": "the path's end", "is": "no minimum, but the point to which the atoms were dragged", "energy_eV": -0.1, "lengths_Å": {"N118–N120": 1.09, "N118–Ga6": 5.64, "N118–Ga7": 7.27, "N118–Ga10": 5.05, "N120–Ga4": 4.53, "N120–Ga6": 4.9, "N120–Ga8": 3.75}, "other_bonds_since_the_reactants": "Ga6–N16 and Ga6–N17 formed"}, {"state": "the surface after the step", "is": "a minimum", "bonded_neighbours_Å": {"Ga4": "N16 2.17, N14 2.28, N18 2.30", "Ga6": "N16 1.99, N20 2.01, N17 2.07", "Ga7": "N22 1.88, N17 1.89, N19 1.93", "Ga8": "N20 1.88, N21 1.88, N18 1.90", "Ga10": "N20 2.20, N24 2.25, N22 2.29"}, "bader_charges_e": {"Ga4": 0.64, "Ga6": 1.12, "Ga7": 1.58, "Ga8": 1.58, "Ga10": 0.64}, "moments_muB": {"cell": 0.0, "Ga3": -0.49, "Ga6": 0.47}, "gap_eV": {"r²SCAN+rVV10": 0.59, "HSE06-D3(BJ)": 0.96}, "band_edges_from_the_vacuum_eV": {"r²SCAN+rVV10": {"highest_filled": -4.73, "lowest_empty": -4.14}, "HSE06-D3(BJ)": {"highest_filled": -4.8, "lowest_empty": -3.84}}, "dipole_e_Å": 0.68, "other_bonds_since_the_reactants": "Ga6–N16 and Ga6–N17 formed"}, {"state": "the leaving gas", "is": "a molecule of N₂", "lengths_Å": {"N118–N120": 1.09}, "stiff_vibrations_per_cm": [2431], "bonded_neighbours_Å": {"N118": "N120 1.09", "N120": "N118 1.09"}, "bader_charges_e": {"N118": 0.0, "N120": 0.0}, "homo_lumo_gap_eV": {"r²SCAN+rVV10": 9.16, "HSE06-D3(BJ)": 10.84}}]}, "structures": {"about": "Positions in Å of the reacting groups and the atoms that hold them, with the vacuum along +z. The slab is periodic in its plane, so two bonded atoms may be printed a cell apart. The minima and saddles are r²SCAN+rVV10's.", "the path's start": "Ga4 6.31 1.99 16.44; Ga6 4.04 3.89 17.06; Ga7 1.29 4.98 16.43; Ga8 6.55 4.74 16.29; Ga10 3.66 6.46 16.36; N14 7.56 0.09 15.81; N16 4.66 1.33 15.77; N17 1.78 3.29 15.67; N18 7.66 3.23 15.59; N19 -0.87 5.01 15.93; N20 4.77 5.07 15.58; N21 7.51 6.36 15.69; N22 1.88 6.69 15.55; N24 4.77 8.16 15.91; N118 2.80 5.21 17.63; N120 5.82 3.44 17.59", "the saddle": "Ga4 6.28 2.12 17.00; Ga6 3.92 3.52 16.50; Ga7 0.94 4.93 16.07; Ga8 6.48 4.85 16.28; Ga10 3.85 6.27 16.45; N14 7.67 -0.10 15.72; N16 4.53 1.62 15.92; N17 1.84 3.31 15.71; N18 7.55 3.28 15.69; N19 -0.98 4.99 15.86; N20 4.76 4.95 15.36; N21 7.50 6.42 15.66; N22 1.93 6.52 15.73; N24 4.84 8.09 15.92; N118 3.69 4.92 17.85; N120 5.58 3.91 17.72", "the surface after the step": "Ga4 6.53 1.57 16.86; Ga6 3.75 3.19 16.44; Ga7 0.92 4.94 15.98; Ga8 6.57 4.87 15.93; Ga10 3.87 6.51 16.86; N14 7.64 -0.05 15.70; N16 4.63 1.51 15.82; N17 1.84 3.32 15.68; N18 7.56 3.27 15.70; N19 -1.01 5.00 15.82; N20 4.70 4.81 15.73; N21 7.50 6.47 15.59; N22 1.89 6.53 15.70; N24 4.90 8.22 15.81"}, "notes_on_the_results": {"doubts": ["As relaxed, the surface differs from the surface as it was built and described: it has lost 2 Ga–N bonds.", "The total spin changes between the saddle and intermediate 1. The crossing between the spin states wasn't calculated, and may lie higher or slow the step.", "The total spin changes between intermediate 1 and the path's end. The crossing between the spin states wasn't calculated, and may lie higher or slow the step.", "The program warned of the electronic state or energy of intermediate 1 (changed order, unconfirmed state).", "The program warned of the electronic state or energy of the path's end (unconfirmed state)."]}, "run_times": ["relaxations with the learned potential PET-MAD and D3(BJ) (120 atoms): 63 s on 8 vCPUs (AMD EPYC).", "search for the step's paths with the learned potential PET-MAD and D3(BJ) (120 atoms): 3,881 s on 16 vCPUs (AMD EPYC).", "r²SCAN+rVV10 relaxation in our DFT code, with the learned potential PET-MAD choosing the steps, 2 runs (118 to 120 atoms): 125 to 512 s each on 16 vCPUs (AMD EPYC).", "r²SCAN+rVV10 single point in our DFT code, with a search for lower electronic states, 7 runs (118 to 120 atoms): 227 to 2,803 s each on 16 vCPUs (AMD EPYC, Intel Xeon).", "r²SCAN+rVV10 search for saddles and their ends in our DFT code, with the learned potential PET-MAD choosing the steps (120 atoms): 9,514 s on 16 vCPUs (AMD EPYC).", "r²SCAN+rVV10 relaxation of a molecule in our DFT code, with the learned potential PET-MAD choosing the steps (2 atoms): 18 s on 8 vCPUs (Intel Xeon).", "r²SCAN+rVV10 single point of a molecule in our DFT code, with a search for lower electronic states (2 atoms): 36 s on 8 vCPUs (Intel Xeon).", "rev-vdW-DF2 single point of a molecule in our DFT code, with a search for lower electronic states (2 atoms): 37 s on 8 vCPUs (Intel Xeon).", "RPBE single point of a molecule in our DFT code, with a search for lower electronic states (2 atoms): 19 s on 8 vCPUs (Intel Xeon).", "HSE06-D3(BJ) single point of a molecule in our DFT code, with a search for lower electronic states (2 atoms): 32 s on 8 vCPUs (Intel Xeon).", "rev-vdW-DF2 single point in our DFT code, with a search for lower electronic states (120 atoms): 431 s on 16 vCPUs (Intel Xeon).", "RPBE single point in our DFT code, with a search for lower electronic states (120 atoms): 142 s on 16 vCPUs (AMD EPYC).", "HSE06-D3(BJ) single point in our DFT code, with a search for lower electronic states (120 atoms): 984 s on 16 vCPUs (AMD EPYC).", "rev-vdW-DF2 single points on 2 structures in our DFT code, with a search for lower electronic states (120 atoms): 1,501 s on 16 vCPUs (Intel Xeon).", "RPBE single points on 2 structures in our DFT code, with a search for lower electronic states (120 atoms): 433 s on 16 vCPUs (AMD EPYC).", "HSE06-D3(BJ) single points on 2 structures in our DFT code, with a search for lower electronic states (120 atoms): 2,770 s on 32 vCPUs (AMD EPYC 9755).", "r²SCAN+rVV10 force constants by finite differences in our DFT code, 3 runs (118 to 120 atoms): 2,256 to 9,899 s each on 16 vCPUs (Intel Xeon).", "r²SCAN+rVV10 force constants by finite differences in our DFT code (2 atoms): 80 s on 8 vCPUs (Intel Xeon)."]}